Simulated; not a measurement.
{"material": "amorphous Si₆₃Ge₂₇Na₁₀ oxide", "nominal_atomic_percent": {"Ge": 9.47, "Na": 3.51, "O": 64.91, "Si": 22.11}, "how_its_cells_were_made": "The learned potential PET-MAD-S 1.6 cooled 6 melts of about 100 atoms (starting temperature 3800 to 4300 K) at 83 to 94 K/ps, with its pressure corrected to DFT's, to 45% of their starting temperature, and then to 300 K in a few ps. VASP, in r²SCAN+rVV10 without spin, then relaxed each glass's atoms and volume at 0 K. Springs kept the hot anions from pairing. So fast a quench leaves more disorder than a real glass has, and the composition may really crystallise or unmix.", "cell": "Number 1 of 6. One cell's values scatter about the glass's.", "atoms_in_the_cell": {"Ge": 9, "Na": 4, "O": 64, "Si": 22}, "structure": {"method": "A learned potential's quench, last relaxed in r²SCAN+rVV10 by our DFT code.", "cubic_cell_side_angstrom": 11.396, "positions_angstrom": {"Ge": [[3.51, 11.03, 5.87], [4.48, 5.37, 2.2], [1.83, 5.99, 0.72], [8.34, 10.12, 8.5], [4.91, 8.17, 10.18], [9.24, 1.22, 6.65], [10.05, 9.41, 3.7], [10.64, 10.06, 10.65], [6.31, 0.13, 6.99]], "Na": [[1.18, 11.2, 8.61], [2.08, 2.82, 10.38], [1.69, 9.43, 1.11], [7.61, 3.86, 6.99]], "O": [[7.38, 1.49, 6.77], [7.64, 7.82, 6.11], [5.43, 1.09, 2.76], [8.39, 9.32, 4.17], [6.39, 7.74, 10.98], [10.22, 10.72, 2.57], [9.7, 1.84, 3.23], [11.35, 9.82, 4.81], [5.5, 6.74, 1.91], [1.01, 7.42, 11.26], [7.93, 7.84, 1.74], [0.07, 9.09, 9.35], [4.61, 0.62, 6.82], [5.73, 9.29, 1.55], [3.96, 5.6, 8.43], [10.32, 4.44, 3.74], [3.98, 9.41, 6.27], [6.66, 10.72, 8.51], [8.94, 4.88, 10.07], [1.08, 6.04, 4.08], [9.14, 2.83, 5.61], [6.52, 6.17, 7.8], [5.53, 4.03, 2.47], [9.89, 8.89, 0.31], [1.95, 5.13, 10.38], [0.59, 2.15, 1.42], [10.75, 0.84, 5.79], [0.64, 5.07, 1.67], [11.08, 2.59, 10.37], [1.13, 2.03, 8.36], [2.93, 1.81, 2.5], [10.74, 6.62, 9.38], [7.8, 0.18, 2.29], [10.36, 7.97, 2.75], [9.69, 1.09, 0.72], [2.31, 7.23, 2.01], [3.32, 4.95, 1.0], [9.78, 6.31, 0.75], [7.1, 2.43, 1.19], [1.85, 7.2, 8.75], [3.67, 11.19, 4.16], [4.32, 9.73, 10.7], [2.97, 8.04, 4.38], [8.97, 5.94, 7.62], [9.06, 10.79, 7.05], [10.84, 4.2, 8.31], [0.56, 10.98, 11.16], [5.72, 8.41, 4.44], [7.58, 4.94, 1.0], [1.78, 11.21, 6.16], [3.67, 10.89, 1.57], [3.7, 7.0, 10.63], [5.91, 0.22, 0.36], [4.52, 6.87, 6.18], [9.82, 3.67, 0.91], [9.2, 10.72, 9.88], [6.6, 10.39, 5.71], [0.97, 0.71, 3.75], [3.64, 5.65, 3.7], [7.88, 3.71, 3.43], [9.74, 1.89, 8.19], [1.23, 3.39, 3.66], [8.21, 8.34, 8.57], [4.97, 8.1, 8.46]], "Si": [[6.42, 7.85, 1.23], [10.67, 2.36, 0.48], [7.85, 7.13, 7.55], [2.45, 6.75, 3.56], [0.56, 7.59, 9.7], [9.05, 4.95, 0.3], [0.49, 11.36, 5.12], [2.85, 6.15, 9.5], [0.44, 4.77, 3.27], [9.91, 5.38, 8.85], [3.91, 0.57, 2.79], [4.93, 10.37, 0.67], [9.3, 3.2, 4.04], [7.05, 3.81, 2.04], [11.11, 2.62, 8.71], [1.36, 2.01, 2.85], [9.5, 7.76, 1.36], [4.97, 6.65, 7.7], [6.58, 0.98, 1.63], [9.35, 0.61, 2.23], [7.12, 8.99, 5.1], [4.32, 8.19, 5.26]]}}, "density": {"method": "The volume that VASP's r²SCAN+rVV10 gave after the learned potential's quench.", "known_error": "It was 4% from the measured density (root mean square) in 45 oxide glasses and dense films.", "g_per_cm3": 2.68}, "thermal_conductivity": {"method": "Calculated by the harmonic theory of Allen and Feldman, in r²SCAN+rVV10 without spin, by our plane-wave PAW DFT code. That relaxed the cell's atoms again at its volume, to 0.003 eV/Å, and found its force constants by perturbation theory, at 500 eV and Γ. They were interpolated to 4×4×4 wavevectors, with the long-ranged forces of the Born charges. A mode's diffusivity sums its couplings to the others by the heat flux, and we gave that sum's delta function a Gaussian's standard deviation of 1.4 meV, which is four spacings of the lower half of the modes. The modes have Bose–Einstein statistics, and the structure is frozen at every temperature. Anharmonicity, the long free paths of sound waves, any electrons' heat and a film's interfaces are left out.", "known_error": "It usually reads low, and it failed its check on films. For about 55 bulk oxide glasses at room temperature, it gave a median 0.8 of the measured value, and 0.65 to 1.1 for eight in ten. About a quarter of those were measured as diffusivities, which we multiplied by our own heat capacities. For 19 oxide and nitride films the median was 0.8 too, but that range was 0.5 to 1.6, and it predicted the changes between one laboratory's films no better than assuming none. In–Zn and In–Ga–Zn oxides read 0.45 to 0.75, and no oxide of Hf or Zr could be checked. Other temperatures are nearly unchecked, and the cold values can be much lower still, as Si₃N₄'s was at 100 K.", "at_300_k_w_per_m_k": 0.641, "along_x_y_and_z_at_300_k_w_per_m_k": [0.782, 0.618, 0.523], "by_temperature_w_per_m_k": {"100 K": 0.353, "150 K": 0.471, "200 K": 0.547, "250 K": 0.601, "300 K": 0.641, "400 K": 0.697, "500 K": 0.733, "600 K": 0.757}}, "dielectric_response": {"method": "Perturbation theory in r²SCAN+rVV10 by our DFT code, on a shifted 2×2×2 mesh, with the ions' part from the harmonic modes at Γ. One soft mode can dominate that part in a cell.", "known_error": "These weren't themselves checked against measurements. In 356 oxide cells both constants were a median 2% above those of a method in VASP, whose static constant erred by about 25% against measured oxides. That one was 1.6 to 1.8 times too high for five of nine films with much La or Zr, and only 0.4 to 0.6 of the four highest measured constants, those of Nb₂O₅, SrTa₂O₆, LaLuO₃ and a bismuth borate.", "electronic_dielectric_constant": 2.28, "static_dielectric_constant": 4.95, "mean_born_charges_e": {"Ge": 3.17, "Na": 1.11, "O": -1.6, "Si": 3.16}}, "run_times": ["r²SCAN+rVV10 relaxation, perturbation theory with a field and Allen–Feldman sums in our DFT code (99 atoms): 543 s on 16 vCPUs (Intel Xeon)."]}